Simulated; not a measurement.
{"formula": "FeSO4", "space_group": "Pnma", "property": "relaxed structure and ground state", "method": {"name": "PBEsol", "program": "VASP 6.6.1", "in_general": "The crystal is relaxed with density functional theory in VASP, a plane-wave PAW code, using PBEsol, a GGA functional, with spin. DFT starts from a learned potential's guess (PET-MAD or PET-OMat) where that lies near the starting structure, and from the starting structure too where the guess goes far. A few collinear magnetic orders are tried wherever a moment survives, and the relaxation keeps the starting symmetry unless such an order lowers it. All this is at 0 K, for perfectly ordered crystals, without zero-point energy, spin–orbit coupling, a Hubbard U or long-range dispersion forces. VASP gives the energies, forces and stresses, and our own optimiser moves the atoms and the cell, with the stress corrected for the finite cutoff."}, "structure": {"cell": {"a": 8.685, "b": 6.706, "c": 4.812}, "sites": [["Fe", "4a", 0, 0, 0], ["S", "4c", 0.1768, 0.25, 0.4743], ["O", "4c", 0.1192, 0.25, 0.7668], ["O", "4c", 0.3508, 0.25, 0.4662], ["O", "8d", 0.1243, 0.0664, 0.3335]], "relaxed_in": "PBEsol", "starting_structure": "a measured one from the Crystallography Open Database", "before_relaxation": {"space_group": "Pnma", "cell": {"a": 8.704, "b": 6.801, "c": 4.787}, "sites": [["Fe", "4a", 0, 0, 0], ["S", "4c", 0.1782, 0.25, 0.4766], ["O", "4c", 0.1222, 0.25, 0.7681], ["O", "4c", 0.3496, 0.25, 0.4686], ["O", "8d", 0.1259, 0.0708, 0.3377]]}}, "values": {"volume_Å3_per_atom": 11.68, "density_g_per_cm3": 3.6, "formation_energy_eV_per_atom": -1.264, "band_gap_eV": 0.14, "least_direct_gap_eV": 0.14, "magnetic_order": "antiferromagnetic", "net_spin_moment_μB_per_formula_unit": 0.0, "largest_atomic_spin_moment_μB": 3.28}, "measured": ["Measured at an unlisted temperature: a = 8.704 Å, b = 6.801 Å and c = 4.787 Å (Weil, Acta Crystallographica E, 2007; COD 2216658). The relaxed volume is 1.1% smaller. In the measured cell, the relaxed fractional coordinates put every atom within 0.04 Å of its measured place."], "notes_on_the_results": {"notes": ["Relaxed FeSO₄: space group Pnma, 24 atoms in the primitive cell, 11.68 Å³ per atom, 3.60 g/cm³", "Neighbours: Fe has 6 O (2 at 1.98, 2 at 2.13 and 2 at 2.27 Å) [FeO₆ octahedron, uneven bonds, angles 75 to 105°]. S has 4 O (2 at 1.48, 1 at 1.49 and 1 at 1.51 Å). O1 has 1 S at 1.49 Å and 2 Fe at 2.27 Å. O2 has 1 S at 1.51 Å and 2 Fe at 2.13 Å. O3 has 1 S at 1.48 Å and 1 Fe at 1.98 Å (S–O–Fe 137°). The shortest Fe–Fe distance is 3.35 Å.", "Formation energy: −1.264 eV per atom, from hcp Fe (space group P6_3/mmc, antiferromagnetic in PBEsol, unlike the real metal; PBEsol puts this form 36 meV per atom lower than bcc Fe), orthorhombic S₈ (space group Fddd) and O₂ molecules.", "Magnetism: antiferromagnetic, with no net moment. Spins are parallel out to 3.35 Å, and opposed in all of the Fe–Fe pairs at 4.81 Å and in half at 4.96 Å. The spins form (001) layers 2.4 Å apart, two up and two down. The moments within atomic spheres, whose radii are about 0.4 of each atom's shortest bond and so grow with it, are Fe ±3.28, O1 ±0.04, O2 ±0.06, O3 ±0.04 μB.", "This is the lowest state found from 13 collinear starts. On the structure relaxed from parallel spins, rougher runs with fewer k-points give the states these energies in meV per Fe, by the share of Fe–Fe pairs that are opposed: this order (none at 3.35 Å, all at 4.81 Å and half at 4.96 Å), −14.9; none at 3.35 Å, none at 4.81 Å and all at 4.96 Å, −11.8; none at 3.35 Å, none at 4.81 Å and half at 4.96 Å, −6.2; parallel, 0; all at 3.35 Å, none at 4.81 Å and none at 4.96 Å, +3.0. With the full k-points, and relaxed only where that promised a gain, this state lies 15.0 meV per Fe below parallel spins. Relaxing this order promised next to no gain, so its structure is the one to which the parallel start relaxed. The list leaves out further states, from 0.0 up.", "Band gap (PBEsol): 0.14 eV, direct. That is in the zone of the magnetic cell, which is twice as large as the crystal's primitive cell and folds its bands."]}, "run_times": {"this_calculation": ["VASP, PBEsol single point, 20 runs: from 77 s (24 atoms, 48 k-points, light settings) to 42 min (48 atoms, 80 k-points, spin-polarised) on 32 vCPUs, summing to 2.6 h.", "The learned potential PET-OMat, finite-difference Hessian to precondition DFT's relaxation (24 atoms): 8 s on 4 vCPUs (Intel Xeon).", "VASP, PBEsol relaxation (24 atoms, 36 k-points, spin-polarised, 4 steps): 11 min on 32 vCPUs (AMD EPYC).", "VASP, PBEsol single point with band energies (48 atoms, 80 k-points, bands at 109 k-points, spin-polarised): 2.6 h on 32 vCPUs (AMD EPYC).", "Together these used 172 vCPU-hours."]}}